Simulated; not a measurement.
{"formula": "Rb6Au2OF", "space_group": "R-3m", "property": "orbital make-up of the electronic states", "method": {"name": "r²SCAN+rVV10, with Löwdin's projections of the states", "program": "our DFT code", "known_error": "In our tests on 61 crystals, our DFT code and VASP agreed within 0.05 eV on a centre and 1 point on a share nine times in ten, but another choice of orbitals often changes a share by 10 to 60% of itself, and typically moves a centre by 0.1 eV, or by 0.3 for an early metal's d and 0.7 for a metal's p."}, "notes": ["Our DFT code projects the states on free atoms' orbitals, made orthogonal by Löwdin's method, and our own script averages over energy, so counts and shares are approximate.", "A shell's centre is the mean energy of the middle 80% of its filled states, over all its element's atoms, and its marks are the means around their 10% and 90% points. Its count includes its share of the bonds, so a formally empty shell has one too.", "What a shell has below the lowest energy that is counted, as in the 2s bands of N, O and F, is left out, so its count can be short.", "Energies are from the Fermi level, and states are counted down to −12 eV, or −17 for Rb 4p. A shell may have gaps between its marks, so its centre is a mean and needn't be a level. Weight in a distant band can pull a mark far out, and the centre too.", "Densities of states are of both spins, and are converged to about 5%, except beside narrow peaks and in dips. Those at the Fermi level are averaged over about 0.1 eV, so beside a steep edge they take in its tail.", "The empty d shell of Rb isn't projected on, though those of Ca, Sr and Ba are. So the other atoms' figures take in part of that weight, and can read up to about a fifth higher than they would beside one of those three.", "These states are calculated without spin–orbit coupling, which would split Au 5d and Rb 4p."], "caution": "Some of these results are doubtful; see the notes after them.", "values": {"filled_shells": {"Rb 4p": {"electrons_per_atom": 5.9, "centre_eV": -12.78, "lower_mark_eV": -13.2, "upper_mark_eV": -12.4}, "Au 5d": {"electrons_per_atom": 9.9, "centre_eV": -4.22, "lower_mark_eV": -4.3, "upper_mark_eV": -4.2}, "O 2p": {"electrons_per_atom": 5.3, "centre_eV": -1.77, "lower_mark_eV": -1.9, "upper_mark_eV": -1.6}, "F 2p": {"electrons_per_atom": 5.7, "centre_eV": -5.71, "lower_mark_eV": -5.8, "upper_mark_eV": -5.7}}, "states_at_the_fermi_level_per_eV_per_atom": 0.39, "mean_states_per_eV_per_atom_in_ranges_from_the_fermi_level": {"−1.5 to 0 eV": 0.066, "−0.3 to 0 eV": 0.32, "0 to 0.3 eV": 0.38, "0 to 1.5 eV": 0.52}, "shares_at_the_fermi_level_percent": {"O 2p": 2, "the rest": 97}, "states_at_the_fermi_level_per_eV_per_atom_of_its_element": {"Au 5d": 0.005, "O 2p": 0.078, "F 2p": 0.018}}, "structure": {"cell": {"a": 7.596, "c": 38.626}, "sites": [["Rb", "18h", 0.1617, 0.8383, 0.459], ["Rb", "18h", 0.1638, 0.8362, 0.0403], ["Au", "6c", 0, 0, 0.1252], ["Au", "6c", 0, 0, 0.2931], ["O", "3a", 0, 0, 0], ["O", "3b", 0, 0, 0.5], ["F", "6c", 0, 0, 0.4143]], "relaxed_in": "r²SCAN+rVV10", "starting_structure": "a calculated one from the Alexandria database"}, "ground_state": {"method": "r²SCAN+rVV10", "program": "our DFT code", "energy_above_hull_meV_per_atom": 18, "magnetic_order": "none"}, "notes_on_the_results": {"notes": ["Within 1.5 eV of the Fermi level the density of states, per eV and atom and averaged over about 0.1 eV, is highest (0.75) at the upper end of that range. Unaveraged, it is under 0.002, as in a gap or a very light band, from about −1.63 to −0.33 eV.", "The rest of the states lies in shells that aren't named, such as most elements' outer s, or in no orbital, as between the atoms. At the Fermi level it is so large that the named shells are a poor description. Most metals' empty p shells aren't projected on, so their neighbours' counts and shares take in part of that weight."]}, "run_times": {"this_property": ["Our DFT code, r²SCAN+rVV10 single point with density of states (20 atoms, 6×6×6 k-mesh, 10×10×10 k-mesh for the density of states): 1.9 min on 16 vCPUs (Intel Xeon)."]}}